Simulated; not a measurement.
{"formula": "KLi2CeSb2", "space_group": "P-3m1", "property": "electric field gradients and quadrupole couplings", "method": {"name": "r²SCAN+rVV10", "program": "dft", "known_error": "In our tests on 74 crystals, none a known magnet or with a U, 83 quadrupole couplings lay typically 10% from the measured ones, but small ones can be far off, and in four salts with nearly degenerate d orbitals Fe's Mössbauer splittings were mostly 1.6 to 3 times too large."}, "notes": ["The gradients are for atoms at rest. Vzz is the tensor's principal value of largest size. A coupling is the size of eQVzz/h, for the isotope's tabulated quadrupole moment Q (Stone, IAEA, INDC(NDS)-0833, 2021).", "Spin–orbit coupling is left out, which can move the gradients at and beside Ce and Sb. In our tests it moved some heavy elements' by next to nothing, and Bi's in Bi₂Se₃ by over half.", "The gradients are those of the magnetic state, whose order, uneven filling of the orbitals or slight distortion can give a site a gradient or an asymmetry that the structure's symmetry forbids. Where it makes a site's atoms differ, the largest is given. An NQR line leaves out the hyperfine field of that order, which would split it.", "The remaining notes are on the crystal's structure and ground state.", "r²SCAN leaves the 4f electron of trivalent Ce at the Fermi level, which can make an insulator a metal. A partly filled 4f shell has several states in r²SCAN, and a calculation can end in one that is up to 0.1 eV per atom above the lowest.", "In our tests on intermetallic compounds and pnictides of trivalent Ce, HSE06 narrowed the gap in over a third, and widened it in most others. So the gap in r²SCAN+rVV10 can be too wide as well as too narrow.", "r²SCAN+rVV10 can choose the wrong magnetic order, or give one to a crystal that really has none."], "structure": {"cell": {"a": 4.736, "c": 8.761}, "sites": [["K", "1a", 0, 0, 0], ["Li", "2d", "1/3", "2/3", 0.2589], ["Ce", "1b", 0, 0, 0.5], ["Sb", "2d", "1/3", "2/3", 0.711]], "relaxed_in": "r²SCAN+rVV10", "starting_structure": "a calculated one, made by putting other elements into a structure from the Materials Project or the Crystallography Open Database and relaxing it with the learned potential PET-OMat"}, "values": {"sites": {"K": {"Vzz_1e21_V_per_m2": -1.22, "asymmetry": 0.0, "isotope": "39K", "quadrupole_coupling_size_MHz": 1.78, "highest_NQR_line_MHz": 0.89}, "Li": {"Vzz_1e21_V_per_m2": 0.24, "asymmetry": 0.0, "isotope": "7Li", "quadrupole_coupling_size_MHz": 0.228, "highest_NQR_line_MHz": 0.114}, "Ce": {"Vzz_1e21_V_per_m2": null}, "Sb": {"Vzz_1e21_V_per_m2": 3.49, "asymmetry": 0.01, "Vzz_axis": "along c", "isotope": "121Sb", "quadrupole_coupling_size_MHz": 45.8, "highest_NQR_line_MHz": 13.7}}}, "ground_state": {"method": "r²SCAN+rVV10", "program": "dft", "energy_above_hull_meV_per_atom": 0, "magnetic_order": "antiferromagnetic"}, "notes_on_the_results": {"notes": ["In 10²¹ V/m², Vzz comes out as +1.04 (asymmetry 0.09) at Ce. That isn't given as a value, since the f shell may be partly filled, and this calculation can't be relied on for which of its orbitals are filled.", "By Löwdin's projections, Sb's p orbital along the axis of Vzz holds 1.48 electrons, and the two across it 1.47 each on average. These counts move charge from anions to cations, so they compare only between sites with like neighbours, and to about 0.03 electron. In our tests an imbalance of under 0.2 electron followed the gradient poorly."]}, "run_times": {"this_property": ["r²SCAN+rVV10 single point with electric field gradients (12 atoms, 144 k-points, spin-polarised): 62 s on 16 vCPUs (Intel Xeon).", "r²SCAN+rVV10 single point (12 atoms, 144 k-points, spin-polarised): 57 s on 16 vCPUs (Intel Xeon).", "Together these used 32 vCPU-minutes."]}}